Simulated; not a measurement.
{"formula": "MgGa6Sn2", "space_group": "C2/m", "property": "Bader charges", "method": {"name": "r²SCAN, with Bader's analysis of the density", "program": "our DFT code", "known_error": "In our tests on over 100 crystals, our DFT code's and VASP's mean charges of an element differed by 0.01 e in the median, and by about 0.3 e at most, in perchlorates, where our DFT code's match a calculation with all the electrons."}, "notes": ["Sites are numbered by element in the order of the structure's list, and are given only where an element's atoms differ by 0.05 e or more.", "A Bader charge is not an oxidation state: in a salt it's usually smaller, and in an alloy it also counts how the atoms share the space.", "Our own script averages the atoms' charges, and gives any maximum of the density on a bond between two like atoms of a non-metal or metalloid to those atoms.", "Electrons between the atoms, as in an electride, count as an atom's unless the density has a maximum there.", "The values leave out spin–orbit coupling.", "The remaining notes are on the crystal's structure and ground state.", "r²SCAN puts grey tin, the reference for Sn, about 0.1 eV per atom too far below white tin, the metal (against the real difference in Mehl et al., arXiv:2010.07168). So a metal's formation energy can be about 0.1 eV too high for each Sn atom, as our fit to measured intermetallics also finds, with a wide scatter. That changes its energy above the hull only where elemental Sn is a competing phase."], "caution": "The crystal's structure or ground state is in some doubt; see the notes after the results.", "values": {"mean_charges_e": {"Mg": 1.54, "Ga": -0.17, "Sn": -0.25}, "charges_of_unlike_sites_e": {"Ga1": -0.15, "Ga2": -0.29, "Ga3": -0.07}, "mean_basin_volumes_Å3": {"Mg": 7.0, "Ga": 20.1, "Sn": 28.2}}, "structure": {"cell": {"a": 11.883, "b": 3.955, "c": 8.862, "beta": 118.09}, "sites": [["Mg", "2a", 0, 0, 0], ["Ga", "4i", 0.0365, 0, 0.7008], ["Ga", "4i", 0.334, 0, 0.0535], ["Ga", "4i", 0.3654, 0, 0.4098], ["Sn", "4i", 0.3378, 0, 0.7143]], "relaxed_in": "r²SCAN", "starting_structure": "a calculated one from the Alexandria database"}, "ground_state": {"method": "r²SCAN", "program": "our DFT code", "energy_above_hull_meV_per_atom": 139, "magnetic_order": "none"}, "notes_on_the_results": {"notes": ["The remaining notes are on the crystal's structure and ground state.", "Started from a learned potential's guess instead, DFT relaxes the crystal into another form, with space group C2/m and 20.76 Å³ per atom, which is 5 meV per atom lower."]}, "run_times": {"this_property": ["Our DFT code, r²SCAN single point with Bader charges (9 atoms, 525 k-points): 24 s on 16 vCPUs (Intel Xeon)."]}}